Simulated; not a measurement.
{"material": "amorphous SiO₂/largely crystalline HfO₂ with an oxide layer of 75% P and 25% Al", "family": "dipole layers between amorphous silica and largely crystalline hafnia", "design": {"dopant": "P", "codopant": "Al", "share": 25}, "added_cations_1e14_per_cm2": {"Al": 1.81, "P": 5.44}, "method": "Learned potentials made this structure. NEP89 quenched the two films, and PET-MAD relaxed them, and then, with every mass set to 25 u, melted the middle of the stack at 5000 K, held it at 3200 K for 4.5 ps, cooled it to 1400 K in 9 ps and then to 100 K, and relaxed it. r²SCAN at 500 eV (PAW, Γ point, dipole correction) then relaxed it for up to 12 steps, towards 0.12 eV/Å. Atoms tagged 0 stayed where the potentials put them, and those tagged 2 moved as one body. The undoped stacks' and crystalline oxides' values were calculated beforehand in the DFT code, with the same PAW files. A threshold shift is the vacuum step of a blank, which is the same stack with a layer of HfO₂, less this stack's. In trials with P alone, no chain of bonds joined the silica to the hafnia in 3 of 16 cells. The shift of such a cell is that of two separate faces with the oxide between them, and not of a bonded gate stack.", "check_against_measurements": "This method missed its check: for six elements, differences between mean shifts were 0.32 V off, where 0.25 was allowed and predicting no change gives 0.44. That supports a large change's direction, and not its size. The other quantities are unchecked. Measured with Al alone, in other stacks: +40 mV for each 10¹⁴/cm² (Suarez-Segovia et al., IEEE Electron Device Letters), and +0.12 V for 0.56 nm of its oxide (Zheng et al., IEEE Transactions on Electron Devices, 2022). No measured shift was compared for P.", "limits": "There is no silicon channel, gate metal or fixed charge, and the layer was put at the interface by hand. The potentials have no explicit long-range electrostatics. PET-MAD's energies favour large dipoles more than r²SCAN's do, so it probably exaggerates differences between layers. The slab's free faces can set its gap. The melt's height is fixed by an assumed volume for each oxide, which the added thickness mostly repeats.", "note": "This is one small glass. Its step scatters from glass to glass by 0.6 to 1.2 V, depending on the layer, so only the mean of many is a prediction. A state's shares are as the DFT code divides it among the atoms, and another division would give other shares.", "zero_of_the_shifts": "The blank only adds HfO₂ to HfO₂, which should shift nothing, yet its vacuum step lies 0.26 ± 0.05 V from that of the stack with no layer, for an unknown cause. So the zero of these shifts is unsure by about that much, and those from the blank were mostly more negative than the measured ones.", "threshold_shift_of_all_cells_V": {"mean": -0.291, "standard_error": 0.093, "cells": 126, "mean_from_the_stack_with_no_layer": -0.027}, "r2SCAN": {"vacuum_step_hafnia_less_silica_eV": -1.236, "slab_gap_eV": 4.024, "highest_filled_state_shares": {"O": 0.95, "Si": 0.0, "Hf": 0.01, "P": 0.04, "Al": 0.01}, "lowest_empty_state_shares": {"O": 0.38, "Si": 0.0, "Hf": 0.61, "P": 0.01, "Al": 0.0}, "threshold_shift_V": -0.622, "largest_force_left_eV_per_angstrom": 0.172, "dopants": {"Al": {"effective_coordination_number": 4.13, "oxygen_bond_angstrom": 1.791, "share_of_its_oxygens_on_Si": 0.0, "share_of_its_oxygens_on_Hf": 0.67}, "P": {"effective_coordination_number": 3.91, "oxygen_bond_angstrom": 1.532, "share_of_its_oxygens_on_Si": 0.09, "share_of_its_oxygens_on_Hf": 0.7}}, "Si_O_Si_bridges": 47, "oxygens_on_one_Si": 2, "O_O_bonds": 0}, "structure_from_the_learned_potentials": {"cell_angstrom": [10.5, 10.5, 30.0], "elements": "O O Si O Si O O O O O Si Si O O O O O O O Si O O Si O O O O O Si O O O O Si O Si O Si O O Si O O O Si O O O Si O Si Si Si Si Si O O O O O O O O O Si Si Si Si O Si O Si Hf O O O Hf Hf O O O O O O Hf Hf O O O O O O O O O O O O O O O Hf Hf O O Hf Hf O O Hf Hf O O O Hf O O Hf Hf Hf O Hf O O O O O Hf O O Hf Hf O Hf O O O O Hf Hf O O Hf Hf P O P O O Al O O O P O O O O P O O O P Al O O O O O P", "tags": "00010011011110000011101100110101000001010110010010111111110011111000000011221221212122212111122122222211211112222122112211212112221121111212111211111111111111111111111111", "positions_angstrom": [[3.497, 2.172, 6.291], [4.709, 10.22, 8.618], [0.591, 2.062, 8.653], [7.452, 2.582, 9.37], [2.102, 1.363, 6.301], [1.678, 7.81, 5.193], [0.638, 2.13, 10.264], [3.274, 3.617, 11.274], [9.574, 1.588, 8.309], [8.593, 0.427, 10.487], [6.991, 4.064, 9.782], [9.528, 5.208, 11.388], [5.794, 4.113, 10.889], [1.025, 2.388, 5.636], [9.637, 4.157, 6.384], [4.038, 8.484, 5.845], [7.383, 0.137, 8.26], [5.687, 0.768, 6.451], [4.856, 8.375, 10.619], [4.407, 4.725, 11.417], [10.363, 5.994, 10.222], [10.448, 8.305, 8.926], [4.614, 1.008, 9.59], [8.218, 4.7, 10.592], [1.365, 6.654, 7.574], [8.922, 6.267, 8.004], [8.314, 7.668, 10.255], [2.348, 7.881, 9.844], [2.509, 8.99, 5.951], [8.786, 9.213, 12.417], [2.26, 10.498, 5.426], [3.274, 1.144, 10.489], [4.19, 7.248, 8.222], [8.236, 1.189, 9.128], [9.948, 6.637, 5.658], [6.011, 10.142, 7.592], [7.526, 5.428, 5.964], [3.883, 7.387, 9.792], [5.747, 3.474, 6.366], [5.246, 9.828, 12.779], [4.978, 2.168, 6.905], [9.072, 6.421, 12.42], [10.325, 3.933, 12.022], [4.911, 2.234, 8.548], [9.001, 5.64, 6.512], [6.693, 7.611, 12.348], [5.216, 6.1, 6.326], [1.629, 1.094, 7.849], [0.347, 2.383, 11.848], [0.963, 3.523, 8.013], [5.278, 8.356, 12.178], [9.487, 7.046, 9.309], [5.732, 0.793, 12.309], [3.199, 2.104, 11.825], [8.255, 7.748, 11.892], [3.998, 5.962, 10.509], [2.683, 6.378, 14.657], [1.774, 2.035, 12.573], [6.573, 4.87, 8.419], [2.074, 9.091, 7.504], [7.27, 0.924, 12.784], [5.8, 0.889, 10.685], [9.839, 1.304, 12.521], [4.514, 1.792, 12.756], [8.627, 0.32, 12.091], [6.244, 4.941, 6.812], [4.938, 7.596, 6.854], [1.471, 7.997, 8.499], [6.199, 8.6, 7.126], [1.042, 6.544, 5.974], [1.518, 5.007, 5.691], [0.704, 3.779, 6.41], [9.962, 6.52, 20.694], [8.482, 7.95, 20.728], [6.361, 6.466, 22.992], [9.861, 3.943, 22.802], [6.607, 9.097, 20.591], [8.11, 5.351, 23.284], [8.106, 9.23, 24.738], [9.012, 3.635, 18.988], [6.36, 3.942, 22.8], [8.423, 5.12, 20.997], [2.86, 6.466, 22.993], [3.61, 6.719, 17.407], [4.61, 5.352, 23.284], [1.109, 0.103, 23.27], [8.113, 6.791, 24.804], [8.074, 0.01, 21.224], [9.859, 1.223, 22.984], [7.882, 5.439, 16.26], [1.806, 4.646, 16.591], [8.98, 0.62, 16.723], [5.13, 0.086, 20.99], [4.608, 9.231, 24.742], [4.61, 6.79, 24.807], [7.12, 3.058, 20.496], [6.357, 9.194, 22.788], [4.608, 3.977, 24.753], [9.86, 6.468, 22.982], [4.608, 1.535, 24.798], [9.86, 9.197, 22.786], [6.361, 7.941, 24.374], [2.798, 8.216, 20.795], [2.809, 6.464, 19.936], [2.86, 9.192, 22.788], [5.402, 1.986, 20.541], [9.789, 9.716, 20.493], [10.183, 0.944, 19.34], [4.345, 5.152, 13.035], [1.109, 5.351, 23.283], [9.86, 7.939, 24.369], [1.111, 3.977, 24.755], [1.109, 1.535, 24.8], [1.576, 3.21, 19.345], [2.86, 7.94, 24.375], [2.859, 1.218, 22.982], [5.051, 9.512, 18.173], [4.734, 6.118, 19.203], [9.86, 2.684, 24.382], [6.359, 2.684, 24.38], [3.486, 2.313, 20.646], [2.7, 3.243, 17.461], [8.108, 3.977, 24.756], [0.97, 5.239, 21.201], [2.858, 3.942, 22.799], [0.767, 8.005, 20.889], [2.699, 9.407, 19.15], [4.608, 0.102, 23.268], [1.105, 6.79, 24.804], [6.359, 1.218, 22.986], [7.477, 9.946, 17.001], [9.765, 2.139, 17.626], [8.109, 1.535, 24.802], [1.687, 1.232, 19.558], [1.166, 0.062, 21.139], [7.532, 9.668, 18.938], [0.706, 7.284, 16.802], [1.108, 9.23, 24.74], [2.755, 4.332, 20.64], [8.109, 0.105, 23.269], [4.914, 7.851, 20.453], [4.624, 5.087, 21.089], [4.988, 7.996, 16.472], [2.86, 2.684, 24.378], [7.898, 4.177, 19.865], [7.322, 3.769, 14.402], [10.053, 7.7, 17.696], [3.274, 9.359, 16.596], [6.906, 3.294, 16.911], [2.181, 6.308, 16.426], [4.466, 2.813, 16.471], [1.169, 1.859, 17.336], [6.497, 8.893, 15.672], [3.601, 9.947, 17.967], [10.374, 8.863, 18.595], [5.661, 2.028, 18.578], [6.141, 7.103, 17.887], [6.168, 0.951, 16.417], [5.757, 2.253, 17.052], [7.011, 5.166, 19.018], [4.058, 7.592, 12.978], [3.304, 0.943, 18.171], [7.871, 3.992, 15.734], [7.743, 6.347, 17.715], [3.837, 4.329, 18.769], [8.693, 7.927, 16.979], [9.235, 3.383, 16.101], [5.126, 6.553, 14.98], [9.569, 6.441, 18.586], [4.036, 6.372, 13.952]]}, "structure_after_r2SCAN": {"cell_angstrom": [10.5, 10.5, 30.0], "elements": "O O Si O Si O O O O O Si Si O O O O O O O Si O O Si O O O O O Si O O O O Si O Si O Si O O Si O O O Si O O O Si O Si Si Si Si Si O O O O O O O O O Si Si Si Si O Si O Si Hf O O O Hf Hf O O O O O O Hf Hf O O O O O O O O O O O O O O O Hf Hf O O Hf Hf O O Hf Hf O O O Hf O O Hf Hf Hf O Hf O O O O O Hf O O Hf Hf O Hf O O O O Hf Hf O O Hf Hf P O P O O Al O O O P O O O O P O O O P Al O O O O O P", "tags": "00010011011110000011101100110101000001010110010010111111110011111000000011221221212122212111122122222211211112222122112211212112221121111212111211111111111111111111111111", "positions_angstrom": [[3.497, 2.172, 6.291], [4.709, 10.22, 8.618], [0.591, 2.062, 8.653], [7.478, 2.582, 9.323], [2.102, 1.363, 6.301], [1.678, 7.81, 5.193], [0.658, 2.131, 10.262], [3.268, 3.669, 11.374], [9.574, 1.588, 8.309], [8.577, 0.424, 10.484], [7.023, 4.045, 9.744], [9.541, 5.199, 11.374], [5.782, 3.944, 10.768], [1.025, 2.388, 5.636], [9.637, 4.157, 6.384], [4.038, 8.484, 5.845], [7.383, 0.137, 8.26], [5.687, 0.768, 6.451], [4.785, 8.365, 10.689], [4.498, 4.678, 11.361], [10.364, 5.97, 10.193], [10.448, 8.305, 8.926], [4.619, 1.012, 9.589], [8.196, 4.706, 10.614], [1.365, 6.654, 7.574], [8.922, 6.267, 8.004], [8.334, 7.669, 10.246], [2.34, 7.831, 9.845], [2.509, 8.99, 5.951], [8.842, 9.218, 12.406], [2.26, 10.498, 5.426], [3.288, 1.199, 10.489], [4.19, 7.248, 8.222], [8.236, 1.189, 9.128], [9.948, 6.637, 5.658], [6.011, 10.142, 7.592], [7.526, 5.428, 5.964], [3.882, 7.364, 9.798], [5.747, 3.474, 6.366], [5.248, 9.807, 12.808], [4.978, 2.168, 6.905], [9.109, 6.421, 12.402], [10.336, 3.926, 11.996], [4.911, 2.234, 8.548], [9.001, 5.64, 6.512], [6.75, 7.646, 12.301], [5.216, 6.1, 6.326], [1.629, 1.094, 7.849], [0.365, 2.376, 11.85], [0.963, 3.523, 8.013], [5.306, 8.331, 12.216], [9.497, 7.042, 9.3], [5.738, 0.765, 12.303], [3.21, 2.126, 11.846], [8.312, 7.76, 11.881], [4.076, 5.936, 10.495], [3.538, 5.86, 14.948], [1.787, 2.036, 12.584], [6.573, 4.87, 8.419], [2.074, 9.091, 7.504], [7.277, 0.913, 12.763], [5.801, 0.847, 10.681], [9.878, 1.269, 12.487], [4.534, 1.777, 12.756], [8.646, 0.318, 12.086], [6.244, 4.941, 6.812], [4.938, 7.596, 6.854], [1.471, 7.997, 8.499], [6.199, 8.6, 7.126], [1.042, 6.544, 5.974], [1.518, 5.007, 5.691], [0.704, 3.779, 6.41], [11.541, 5.589, 20.966], [10.063, 7.037, 21.011], [7.972, 5.506, 23.224], [11.472, 2.983, 23.034], [8.214, 8.101, 20.877], [9.721, 4.39, 23.516], [9.717, 8.269, 24.97], [10.547, 2.748, 19.215], [7.972, 2.981, 23.032], [9.985, 4.182, 21.241], [4.471, 5.505, 23.225], [5.09, 5.817, 17.538], [6.221, 4.391, 23.516], [2.72, -0.857, 23.502], [9.724, 5.83, 25.036], [9.669, -0.921, 21.445], [11.47, 0.262, 23.216], [9.483, 4.512, 16.514], [3.33, 3.788, 16.788], [10.457, -0.332, 17.084], [6.7, -0.871, 21.233], [6.219, 8.27, 24.974], [6.221, 5.83, 25.039], [8.631, 2.154, 20.671], [7.968, 8.234, 23.02], [6.219, 3.016, 24.985], [11.471, 5.508, 23.214], [6.219, 0.575, 25.03], [11.471, 8.236, 23.018], [7.972, 6.98, 24.606], [4.377, 7.352, 20.968], [4.364, 5.591, 20.127], [4.471, 8.231, 23.02], [6.962, 1.011, 20.722], [11.415, 8.82, 20.789], [11.784, 0.062, 19.641], [4.834, 5.052, 12.932], [2.72, 4.391, 23.515], [11.471, 6.978, 24.601], [2.722, 3.017, 24.987], [2.72, 0.574, 25.032], [3.154, 2.294, 19.557], [4.471, 6.98, 24.607], [4.47, 0.257, 23.214], [6.488, 8.607, 18.184], [6.259, 5.216, 19.357], [11.471, 1.724, 24.614], [7.97, 1.723, 24.612], [5.06, 1.369, 20.842], [4.201, 2.363, 17.637], [9.72, 3.016, 24.988], [2.57, 4.321, 21.43], [4.469, 2.981, 23.031], [2.347, 7.075, 21.072], [4.2, 8.532, 19.292], [6.219, -0.859, 23.5], [2.716, 5.829, 25.036], [7.97, 0.258, 23.218], [8.9, 9.029, 17.23], [11.291, 1.204, 17.896], [9.72, 0.574, 25.034], [3.283, 0.316, 19.776], [2.83, -0.896, 21.37], [8.868, 8.718, 19.153], [2.161, 6.441, 17.192], [2.719, 8.269, 24.972], [4.343, 3.417, 20.852], [9.72, -0.856, 23.501], [6.471, 6.956, 20.604], [6.191, 4.172, 21.291], [6.405, 7.131, 16.576], [4.471, 1.723, 24.61], [9.43, 3.286, 20.088], [8.827, 2.869, 14.682], [11.477, 6.838, 18.021], [4.629, 8.471, 16.702], [8.426, 2.4, 17.185], [3.562, 5.482, 16.703], [5.996, 1.949, 16.672], [2.672, 0.988, 17.516], [8.013, 7.923, 15.871], [5.033, 9.053, 18.047], [11.774, 8.029, 18.887], [7.162, 1.049, 18.757], [7.584, 6.123, 17.965], [7.682, 0.079, 16.544], [7.272, 1.351, 17.243], [8.546, 4.303, 19.273], [4.292, 7.442, 13.165], [4.8, 0.054, 18.28], [9.411, 3.065, 16.002], [9.217, 5.449, 17.926], [5.364, 3.431, 18.96], [10.144, 7.041, 17.263], [10.753, 2.407, 16.344], [5.957, 6.347, 14.73], [11.016, 5.574, 18.884], [4.657, 6.166, 13.989]]}, "run_times": ["melt and quench of 2 cells with the learned potential PET-MAD, 64 runs (170 atoms): 2,314 to 6,516 s each on 4 vCPUs (AMD EPYC, Intel Xeon).", "r²SCAN relaxation, 128 runs (170 atoms): 113 to 1,440 s each on 16 vCPUs (AMD EPYC, Intel Xeon).", "HSE06 single point, 3 runs (170 atoms): 576 to 967 s each on 16 vCPUs (AMD EPYC, Intel Xeon)."]}